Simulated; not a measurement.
{"formula": "Rb3MoF6", "space_group": "P2_1/c", "property": "magnetic ground state among collinear orders", "method": {"name": "r²SCAN+U (U = 2.7 eV on Mo)", "program": "dft", "known_error": "On oxides and halides with a U in our tests, it told rightly whether a magnet has a net moment or is an antiferromagnet in 158 of 184, missed measured ordered moments by 0.3 μB on average, and gave an order to 10 of 11 that really have none. Its competing phases and elements may have used any of our builds. Put on one zero, their energies agreed within 0.13 meV per atom in nine of ten, but about one magnetic run in fifty ended in another state."}, "notes": ["The moments are spins alone, and a site's is that within a sphere whose radius is about 0.4 of its atom's shortest bond. That holds only a third to three quarters of a 4d or 5d ion's spin.", "A label such as F1 counts that element's sites, in the structure's order.", "The gap in r²SCAN+U may be too narrow, but a U on Mo or W can also open a gap in a crystal that is really a metal."], "caution": "Some of these results are doubtful; see the notes after them.", "values": {"magnetic_order": "ferromagnetic", "kind_of_order_is_decided_in_this_method": false, "net_moment_μB_per_formula_unit": 3.0, "magnetisation_T": 0.18, "site_moments_μB": {"Mo": 1.76, "F1": 0.03, "F2": 0.03, "F3": 0.03}}, "structure": {"cell": {"a": 6.426, "b": 6.676, "c": 11.18, "beta": 125.03}, "sites": [["Rb", "2a", 0, 0, 0], ["Rb", "4e", 0.2335, 0.0501, 0.7487], ["Mo", "2d", 0.5, 0, 0.5], ["F", "4e", 0.1979, 0.1738, 0.4578], ["F", "4e", 0.2745, 0.746, 0.4408], ["F", "4e", 0.3814, 0.0428, 0.2863]], "relaxed_in": "r²SCAN+U (U = 2.7 eV on Mo)", "starting_structure": "a calculated one from the Alexandria database"}, "ground_state": {"method": "r²SCAN+U", "program": "dft", "energy_above_hull_meV_per_atom": 0}, "notes_on_the_results": {"notes": ["The lowest orders that were compared lie within 1 meV per magnetic atom of each other, so in this method the crystal would order only below about 10 K, if at all, unless other pairs of spins couple more strongly.", "The magnetic order is undecided, since the lowest states are too close to rank with confidence. One of them has opposed spins and no net moment, and the values are for another.", "This is the lowest state found from nine collinear starts. With the full k-points, and relaxed only where that promised a gain, the best other state, in which the share of Mo–Mo pairs that are opposed is none at 6.43 Å, all at 6.51 Å and none at 6.68 Å, lies within 0.1 meV per Mo of it. An order that turns over less often, as with two layers up and two down, or unevenly, as with one spin in four, lies closer to parallel spins, at 0.0 meV per Mo with the full k-points, but isn't counted as the best other state. The gap depends on the order: in r²SCAN+U and on the same k-points, another state, with opposed spins and no net moment, has a gap that is 0.09 eV wider."]}}